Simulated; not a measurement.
{"formula": "La2MnTiO6", "space_group": "P2_1/c", "property": "effective masses", "method": {"name": "r²SCAN+U without spin–orbit coupling or phonons, as the bare bands' conductivity masses, averaged over each edge's carriers at 300 K", "program": "The DFT code and BoltzTraP2 26.3.1"}, "notes": ["A carrier's mass is the harmonic mean over directions.", "The distance to the next band is the least at one k-point, among the states within 0.1 eV of the edge.", "The moments are held in their order, which a real crystal may have lost at 300 K. Another order, even of nearly the same energy, can halve or double a heavy mass.", "Values are capped at 50 mₑ. A heavier mass is only rough, and the interpolation's noise can make it far too light.", "These masses can depend strongly on the U, and with the same U two codes differed by a quarter in one of our tests. Real carriers in such a crystal may hop as small polarons, which are left out.", "The remaining notes are on the crystal's structure and ground state.", "In our tests on oxides of divalent Mn or Ni, the gap in r²SCAN with a U was mostly too narrow, by up to 1.8 eV.", "r²SCAN+U can choose the wrong magnetic order, or give one to a crystal that really has none."], "caution": "Some of these results are doubtful; see the notes after them.", "structure": {"cell": {"a": 5.606, "b": 5.723, "c": 9.736, "beta": 125.04}, "sites": [["La", "4e", 0.259, 0.0447, 0.7492], ["Mn", "2a", 0, 0, 0], ["Ti", "2d", 0.5, 0, 0.5], ["O", "4e", 0.1718, 0.0281, 0.2621], ["O", "4e", 0.2644, 0.6944, 0.0457], ["O", "4e", 0.3576, 0.2181, 0.0502]], "relaxed_in": "r²SCAN+U (U = 1.7 eV on Mn and 1.4 eV on Ti)", "starting_structure": "a calculated one from the Materials Project"}, "values": {"electron_mass_mₑ": 4.4, "electron_masses_by_direction_mₑ": {"along b": 2.3, "along c": 4.6, "normal to the bc plane": 35}, "electron_density_of_states_mass_mₑ": 5.2, "effective_density_of_conduction_states_at_300_K_per_cm3": 2.9e+20, "distance_to_the_next_conduction_band_of_its_spin_eV": 0.0, "hole_mass_mₑ": 11, "hole_masses_by_direction_mₑ": {"along c": 5.5, "along b": 11, "normal to the bc plane": "over 50"}, "hole_density_of_states_mass_mₑ": 10, "effective_density_of_valence_states_at_300_K_per_cm3": 7.9e+20, "distance_to_the_next_valence_band_of_its_spin_eV": 0.0}, "ground_state": {"method": "r²SCAN+U", "program": "dft", "energy_above_hull_meV_per_atom": 0, "magnetic_order": "antiferromagnetic"}, "notes_on_the_results": {"notes": ["Holes: 5.49 mₑ along c, 10.9 along b and 110 normal to the bc plane, with a harmonic mean of 10.6. Their density-of-states mass, with all bands and valleys, is 9.98 mₑ. At the edge's own wavevector, the next band of its spin lies 0.16 eV lower. Among the states within 0.1 eV of the edge, that vertical distance falls to zero.", "The magnetic cell is twice as large as the crystal's primitive cell. That folds the bands, so the next band can be the same one, brought from another wavevector."], "on_the_method": {"known_error": "We have no test on magnets or on bands as narrow as its electrons' and holes', whose masses depend strongly on the functional and the U, and whose real carriers often hop as small polarons."}}, "run_times": {"this_property": ["r²SCAN+U single point with band energies, 7 runs (40 atoms, 80 k-points, spin-polarised): from 42 s (bands at 25 k-points) to 3.9 min (bands at 245 k-points) on 16 vCPUs (AMD EPYC), summing to 15 min.", "BoltzTraP2, band interpolation and Boltzmann transport (40 atoms, 32 bands, 281 irreducible k-points): 9 s on 4 vCPUs (AMD EPYC).", "Together these used 4.0 vCPU-hours."]}}